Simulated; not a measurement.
{"step": "cyclo[C(CH2CH3)(Si)CHCHCHCH]* → (EtCp)* + Si*", "abbreviations": {"EtCp": "ethylcyclopentadienyl, C7H9"}, "face": "NiSi(111)", "about": "Part of a network of reactions for the thermal atomic layer deposition of NiSi on itself. The slab was cut from the crystal at rev-vdW-DF2's lattice (a = 5.156, b = 3.364, c = 5.600 Å), and is 8.2 Å thick, with its lowest 57% of atoms held and Ni and Si outermost. In rev-vdW-DF2 it had the lowest surface energy, by only 1 to 3%, of 39 endings of 9 low-index faces that aren't polar, each in its smallest cell, at chemical potentials midway between those of the film's equilibria with its two neighbouring solids. In rev-vdW-DF2's tests of this slab with Cl, CO and an adatom, a finer k-mesh than the energies' moved an energy of adsorption by up to 0.01 eV (0.8%), a wider cell (where the site was the same) by 0.009 eV (0.7%), and more held layers by 0.03 eV (2.3%), where the percentages are of those energies' mean size.", "method": "Plane-wave PAW DFT in our DFT code. rev-vdW-DF2 made the structures and vibrations, from starts that learned potentials proposed, and r²SCAN+rVV10, optB88-vdW and RPBE are single points on those structures. optB88-vdW is close kin to rev-vdW-DF2, so their agreement shows little, and RPBE has no dispersion, so it binds large fragments too weakly. A star marks what is adsorbed. Each fragment is alone in its cell on a clean face, where a film that grows is crowded and rough. Energies are electronic, with no zero-point energy unless they say so. The slab is Ni42Si48, with its lowest 51 atoms held, in a cell of 1.16 nm² by 27.5 Å, with a dipole correction. Its k-mesh is 2×2 shifted for structures and 3×3 shifted for energies, which are extrapolated from a Gaussian smearing of 0.2 eV. Each energy had a search for lower electronic states. rev-vdW-DF2's also tested for a magnet, and the other methods have spin only where it found one. Wavenumbers are with the slab held still, so by the reduced mass the stretch of a bond to one of its atoms is too low, by up to about half where that atom is much the lighter. Reactants and products are each at their lowest found, and apart, from runs that aren't among those timed here. Atoms count as bonded within 1.22 times the sum of their covalent radii plus 0.1 Å, and hollows of different stacking aren't told apart.", "search": "The learned potential PET-MAD began 18 scans and 40 guesses with the bonds half made, and refined the lowest, which it also tried at 24 other places. Another learned potential climbed from 32 copies of the lowest tops. DFT tried 4 of the lowest paths, and a lower one may exist. Moves between sites and conformers are taken to be faster than the step. One calculator jumped between all these structures, which is the likely cause of any warning on its trajectory's energy.", "known_errors": ["Against 15 barriers of small molecules on Ru, Rh, Ir and NiAl, derived from measurements (three are those of functionals that match molecular beams, one of them RPBE), the mean absolute error was 0.41 eV (46% of the mean size) in rev-vdW-DF2, 0.50 (55%) in r²SCAN+rVV10, 0.35 (39%) in optB88-vdW and 0.16 (18%) in RPBE. On average rev-vdW-DF2 put the 7 from the gas 0.56 eV (77%) too low, the 5 splittings on the surface 0.29 eV (31%) too low and the 3 recombinations 0.28 eV (22%) too high. In rev-vdW-DF2, 29 differences between them of over 0.2 eV (0.87 on average) were 58% off, and 86% had the right sign. So rev-vdW-DF2 missed our pass mark (0.2 eV and 25%, with differences under 50% off and 85% right in sign). RPBE met it. Trends between faces are barely tested. No measured case had a halogen, a precursor or a large ligand, or was on Mo or a silicide.", "A random 162 steps were searched again on PET-MAD alone, about three times as hard and from another seed. In rev-vdW-DF2 its top was over 0.1 eV lower (about 14% of a typical barrier) in 24, and that much higher in 11. Only 10 of the lower ones were converged saddles that lead to the products, and those were at most 0.5 eV lower.", "As a test of the program alone, VASP made r²SCAN+rVV10 single points on the same structures for 1099 steps of smaller fragments without spin. Its barriers differed from our DFT code's by a mean 0.004 eV (0.6% of their mean size), and by at most 0.03."], "outcome": "The top is a saddle that was converged on DFT's forces, with a negative curvature along its mode. DFT relaxations from its two sides gave the structures before and after it. Those could stop at 0.05 eV/Å, so either may be a shelf and no true minimum.", "top_above_the_reactants_eV": {"rev-vdW-DF2": 0.33, "r²SCAN+rVV10": 0.4, "optB88-vdW": 0.36, "RPBE": 0.13, "range": "0.27 eV, 89% of their mean size (0.07 eV without RPBE)"}, "reaction_energy_eV": {"rev-vdW-DF2": -0.78, "r²SCAN+rVV10": -0.91, "optB88-vdW": -0.74, "RPBE": -0.74, "range": "0.17 eV, 21% of their mean size (0.17 eV without RPBE)", "signs": "agree"}, "rates": {"about": "By transition-state theory, at kT/h over the highest in free energy of the top and the two sides, with no tunnelling, diffusion or count of equivalent paths. Where two fragments meet, a constant is per site, and is to be multiplied by both coverages. The adsorbate's atoms vibrate harmonically on a rigid slab, with imaginary modes and those under 50 cm⁻¹ raised to that, which understates the entropy of what is loosely bound.", "°C": [200, 300, 400], "forward": {"rev-vdW-DF2_zero_point_change_to_the_top_eV": -0.04, "rev-vdW-DF2_prefactor_over_the_top_at_300_°C_per_s": "4.5e+13", "log10_rate_constant_per_s": {"rev-vdW-DF2": [10.4, 11.1, 11.5], "r²SCAN+rVV10": [9.8, 10.5, 11.0], "optB88-vdW": [10.2, 10.8, 11.3], "RPBE": [12.6, 12.8, 13.0], "range": [2.8, 2.3, 2.0], "range_without_RPBE": [0.6, 0.6, 0.5]}}, "backward": {"rev-vdW-DF2_zero_point_change_to_the_top_eV": -0.04, "rev-vdW-DF2_prefactor_over_the_top_at_300_°C_per_s": "4.4e+13", "log10_rate_constant_per_s": {"rev-vdW-DF2": [2.1, 4.2, 5.6], "r²SCAN+rVV10": [0.0, 2.4, 4.2], "optB88-vdW": [2.3, 4.3, 5.8], "RPBE": [4.6, 6.3, 7.4], "range": [4.6, 3.9, 3.2], "range_without_RPBE": [2.3, 1.9, 1.6]}}}, "in_rev-vdW-DF2": {"apart": {"cyclo[C(CH2CH3)(Si)CHCHCHCH]*": "Si to 2 Ni and 3 Si; C to 1 Si (×2)", "(EtCp)*": "C to 1 Si (×3)", "Si*": "Si to 2 Ni and 3 Si"}, "along_the_path": {"before": {"eV_against_the_top_on_the_structures_mesh": -0.08, "parting_C8–Si9_Å": 2.01, "bonded": "Si to 2 Ni and 3 Si; C to 1 Ni; C to 1 Si"}, "top": {"eV_against_the_top_on_the_structures_mesh": 0.0, "parting_C8–Si9_Å": 2.33, "bonded": "Si to 2 Ni and 3 Si; C to 1 Ni; C to 1 Si"}, "after": {"eV_against_the_top_on_the_structures_mesh": -0.31, "parting_C8–Si9_Å": 3.41, "bonded": "Si to 3 Ni and 3 Si; C to 1 Si"}}, "at_the_top": {"bonds_to_the_slab_Å": {"Si9–Si(s)": [2.37, 2.39, 2.46], "Si9–Ni(s)": [2.56, 2.64], "C10–Ni(s)": [2.18], "C12–Si(s)": [1.97]}, "own_bonds_Å": {"C1–C5": 1.54, "C5–C8": 1.52, "C8–Si9": 2.33, "C8–C10": 1.46, "C10–C12": 1.51, "C12–C14": 1.48, "C8–C16": 1.46, "C14–C16": 1.37}, "bader_charge_e": -0.45, "bader_charges_e": {"C1": 0.03, "C5": 0.06, "C8": -0.16, "Si9": 0.22, "C10": -0.14, "C12": -0.54, "C14": -0.05, "C16": -0.04}, "work_function_eV": {"clean": 4.92, "with_it": 4.16}, "d_band_centre_of_the_bonded_atoms_when_clean_eV": -2.1, "largest_move_of_a_slab_atom_Å": 0.21, "wavenumbers_cm-1": "177i 36 69 106 107 134 163 204 224 276 300 325 348 375 575 587 619 747 751 772 791 857 890 897 924 945 984 1025 1029 1073 1147 1183 1217 1250 1296 1306 1354 1364 1425 1441 1452 1481 2919 2944 2946 2962 3015 3016 3074 3089 3112", "structure_Å": "C1 0.00 0.00 4.77; H2 0.19 0.93 5.32; H3 0.32 -0.84 5.39; H4 -1.09 -0.08 4.62; C5 0.75 -0.01 3.43; H6 0.56 -0.96 2.90; H7 1.84 0.03 3.61; C8 0.34 1.16 2.55; Si9 1.66 0.63 0.70; C10 -1.00 1.21 1.97; H11 -1.72 0.45 2.28; C12 -1.43 2.66 1.93; H13 -2.44 2.89 2.30; C14 -0.29 3.39 2.52; H15 -0.24 4.48 2.61; C16 0.72 2.53 2.85; H17 1.69 2.82 3.26; Ni(s) 3.03 1.47 -1.38; Si(s) 0.98 2.45 -0.68; Si(s) 0.68 -1.30 -0.26; Ni(s) -0.76 0.72 -0.14; Si(s) 3.90 -0.22 0.09; Si(s) -1.40 3.03 -0.01"}}, "run_times": ["a search for a fragment's poses with the learned potential PET-MAD (107 atoms): 1,086 s on 16 vCPUs (AMD EPYC).", "a search for a step's saddles with the learned potential PET-MAD (107 atoms): 1,054 s on 16 vCPUs (AMD EPYC).", "rev-vdW-DF2 search for a saddle and its ends in our DFT code, with the learned potential PET-MAD choosing the steps, 2 runs (107 atoms): 608 to 1,129 s each on 16 vCPUs (AMD EPYC).", "rev-vdW-DF2 relaxation of a slab in our DFT code (90 atoms): 40 s on 16 vCPUs (AMD EPYC).", "rev-vdW-DF2 single point on a slab in our DFT code, with a search for lower electronic states, 3 runs (90 to 107 atoms): 25 to 356 s each on 16 vCPUs (AMD EPYC).", "r²SCAN+rVV10 single point on a slab in our DFT code, with a search for lower electronic states, 2 runs (90 to 107 atoms): 171 to 338 s each on 16 vCPUs (AMD EPYC).", "optB88-vdW single point on a slab in our DFT code, with a search for lower electronic states, 2 runs (90 to 107 atoms): 38 to 91 s each on 16 vCPUs (AMD EPYC).", "RPBE single point on a slab in our DFT code, with a search for lower electronic states, 2 runs (90 to 107 atoms): 40 to 65 s each on 16 vCPUs (AMD EPYC).", "searches for saddles and their ends with a learned potential, and not DFT (107 atoms): 34 s on one shared H100.", "rev-vdW-DF2 force constants of an adsorbate by finite differences in our DFT code, 3 runs (107 atoms): 834 to 1,107 s each on 16 vCPUs (AMD EPYC, Intel Xeon)."]}